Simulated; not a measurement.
{"series": "Guests on O's site in La2O3 (P-3m1)", "what_changes": "the guest", "about": "These values are gathered from the members' own records, and the series may have further members that aren't given here. A pair of members is compared in the methods that have both. The methods disagree on it if two put it in opposite orders, each by more than any stated margin, and it's otherwise too close to tell if one is within that margin. Signs are counted likewise. A percentage is null where the mean size is within the margin. Agreement between methods doesn't show that they're right.", "quantities": [{"quantity": "the donor level, at which it stops being positive, in eV below the conduction-band bottom", "methods_and_checks": ["Each member is one guest atom in a supercell at one k-point, corrected for the cell's size, and usually by a larger cell in r²SCAN, which in narrow gaps has four. With VASP its structures were searched for in PBEsol and relaxed in r²SCAN, with rVV10 where that is named. The hybrids HSE06 and DD-RSH-CAM, in our DFT code, start mainly from those and from each other's, and r²SCAN's levels are set against HSE06's band edges, so the three aren't independent. Spin–orbit coupling is left out. Where an element has several sites, members may be on different ones. A value that isn't settled is left out, and the members' own records have further doubts. On 104 measured levels r²SCAN was 14% of the gap off on average, which passed our mark. It missed on 3d metals on a site and in Ge. On 105 measured levels HSE06 was 13% of the gap off on average, which passed our mark. It missed on 3d metals on a site, on interstitials and in Ge. On 98 measured levels DD-RSH-CAM was 16% of the gap off on average, which passed our mark. It missed on 3d metals on a site, on interstitials, in Ge, on single acceptors, on interstitial hydrogen and on 3d metals. The tests of the method as it's run here weren't blind: the calculation, and our rules for which values count, were refined after results on those cases had been seen, though nothing was fitted to them. In earlier blind tests against measurement, all three passed our mark on hydrogen and missed it on single donors, and r²SCAN passed it on 3d metals and missed it on single acceptors. A level in the gap is never negative, so the tally of signs says nothing here."], "members": [{"member": "H", "note": "A spread carrier makes it less sure in HSE06 and DD-RSH-CAM. It isn't settled in r²SCAN.", "HSE06": 0.37, "DD-RSH-CAM": 0.67}, {"member": "B", "note": "It is (+1/−1) in HSE06 and DD-RSH-CAM.", "r²SCAN": 1.6, "HSE06": 1.44, "DD-RSH-CAM": 1.71}, {"member": "C", "note": "It is (+2/0) in r²SCAN and DD-RSH-CAM.", "r²SCAN": 2.45, "HSE06": 2.25, "DD-RSH-CAM": 2.51}, {"member": "F", "note": "A spread carrier makes it less sure in HSE06 and DD-RSH-CAM. It isn't settled in r²SCAN.", "HSE06": 0.36, "DD-RSH-CAM": 0.66}, {"member": "Si", "note": "It is (+4/0) in each method.", "r²SCAN": 1.54, "HSE06": 1.49, "DD-RSH-CAM": 1.77}, {"member": "P", "note": "It is (+5/−1) in each method.", "r²SCAN": 2.35, "HSE06": 2.28, "DD-RSH-CAM": 2.56}, {"member": "S", "note": "None is counted, though there may be one, in r²SCAN. It isn't settled in HSE06 and DD-RSH-CAM."}, {"member": "Cl", "note": "A spread carrier makes it less sure in HSE06 and DD-RSH-CAM. It isn't settled in r²SCAN.", "HSE06": 0.4, "DD-RSH-CAM": 0.7}, {"member": "As", "note": "It is (+1/−1) in each method.", "r²SCAN": 2.9, "HSE06": 2.8, "DD-RSH-CAM": 3.12}, {"member": "Se", "note": "None is counted, though there may be one, in r²SCAN. It isn't settled in HSE06 and DD-RSH-CAM. It has no larger supercell."}, {"member": "Br", "note": "A spread carrier makes it less sure in HSE06 and DD-RSH-CAM. It isn't settled in r²SCAN.", "HSE06": 0.42, "DD-RSH-CAM": 0.73}], "agreement": {"margin": 0.05, "all methods": {"on_each_member's_sign": {"agree": 9, "disagree": 0}, "on_each_pair's_order": {"agree": 29, "disagree": 1, "too_close_to_tell": 6}}, "DD-RSH-CAM against HSE06": {"on_each_member's_sign": {"agree": 9, "disagree": 0}, "on_each_pair's_order": {"agree": 29, "disagree": 0, "too_close_to_tell": 7}, "mean_difference": 0.291, "mean_absolute_difference_as_percent_of_the_mean_size": 22.2, "mean_absolute_difference_in_changes_between_members_as_percent_of_their_mean_size": 2.1}, "r²SCAN against HSE06": {"on_each_member's_sign": {"agree": 5, "disagree": 0}, "on_each_pair's_order": {"agree": 8, "disagree": 0, "too_close_to_tell": 2}, "mean_difference": 0.116, "mean_absolute_difference_as_percent_of_the_mean_size": 5.7, "mean_absolute_difference_in_changes_between_members_as_percent_of_their_mean_size": 11.1}}}, {"quantity": "the acceptor level, at which it turns negative, in eV above the valence-band top", "methods_and_checks": ["Each member is one guest atom in a supercell at one k-point, corrected for the cell's size, and usually by a larger cell in r²SCAN, which in narrow gaps has four. With VASP its structures were searched for in PBEsol and relaxed in r²SCAN, with rVV10 where that is named. The hybrids HSE06 and DD-RSH-CAM, in our DFT code, start mainly from those and from each other's, and r²SCAN's levels are set against HSE06's band edges, so the three aren't independent. Spin–orbit coupling is left out. Where an element has several sites, members may be on different ones. A value that isn't settled is left out, and the members' own records have further doubts. On 104 measured levels r²SCAN was 14% of the gap off on average, which passed our mark. It missed on 3d metals on a site and in Ge. On 105 measured levels HSE06 was 13% of the gap off on average, which passed our mark. It missed on 3d metals on a site, on interstitials and in Ge. On 98 measured levels DD-RSH-CAM was 16% of the gap off on average, which passed our mark. It missed on 3d metals on a site, on interstitials, in Ge, on single acceptors, on interstitial hydrogen and on 3d metals. The tests of the method as it's run here weren't blind: the calculation, and our rules for which values count, were refined after results on those cases had been seen, though nothing was fitted to them. In earlier blind tests against measurement, all three passed our mark on hydrogen and missed it on single donors, and r²SCAN passed it on 3d metals and missed it on single acceptors. A level in the gap is never negative, so the tally of signs says nothing here."], "members": [{"member": "H", "note": "None is counted, though there may be one, in each method."}, {"member": "B", "note": "It is (+1/−1) in HSE06 and DD-RSH-CAM.", "r²SCAN": 3.75, "HSE06": 3.79, "DD-RSH-CAM": 4.52}, {"member": "C", "r²SCAN": 2.99, "HSE06": 3.0, "DD-RSH-CAM": 3.76}, {"member": "N", "r²SCAN": 2.29, "HSE06": 2.29, "DD-RSH-CAM": 3.14}, {"member": "F", "note": "None is counted, though there may be one, in each method."}, {"member": "Si", "note": "It is (0/−2) in each method.", "r²SCAN": 3.96, "HSE06": 3.94, "DD-RSH-CAM": 4.6}, {"member": "P", "note": "It is (+5/−1) in each method.", "r²SCAN": 2.94, "HSE06": 2.95, "DD-RSH-CAM": 3.67}, {"member": "S", "note": "None is counted, though there may be one, in r²SCAN. It isn't settled in HSE06 and DD-RSH-CAM."}, {"member": "Cl", "note": "None is counted, though there may be one, in each method."}, {"member": "As", "note": "It is (+1/−1) in each method.", "r²SCAN": 2.38, "HSE06": 2.43, "DD-RSH-CAM": 3.11}, {"member": "Se", "note": "It has no larger supercell.", "r²SCAN": 4.85, "HSE06": 4.92, "DD-RSH-CAM": 5.61}, {"member": "Br", "note": "None is counted, though there may be one, in each method."}], "agreement": {"margin": 0.05, "all methods": {"on_each_member's_sign": {"agree": 7, "disagree": 0}, "on_each_pair's_order": {"agree": 19, "disagree": 0, "too_close_to_tell": 2}}, "HSE06 against r²SCAN": {"on_each_member's_sign": {"agree": 7, "disagree": 0}, "on_each_pair's_order": {"agree": 20, "disagree": 0, "too_close_to_tell": 1}, "mean_difference": 0.0229, "mean_absolute_difference_as_percent_of_the_mean_size": 0.9, "mean_absolute_difference_in_changes_between_members_as_percent_of_their_mean_size": 3.4}, "DD-RSH-CAM against r²SCAN": {"on_each_member's_sign": {"agree": 7, "disagree": 0}, "on_each_pair's_order": {"agree": 19, "disagree": 0, "too_close_to_tell": 2}, "mean_difference": 0.75, "mean_absolute_difference_as_percent_of_the_mean_size": 22.7, "mean_absolute_difference_in_changes_between_members_as_percent_of_their_mean_size": 6.4}}}, {"quantity": "formation energy from the elements at 0 K, with the Fermi level in mid-gap, in eV", "methods_and_checks": ["The guest comes from its element at 0 K, and any atom that it replaces returns to its own, so no compound limits their chemical potentials. The Fermi level is in the middle of HSE06's gap, and each method has its own lowest charge there. The elements have r²SCAN's structures and magnetic orders in each method, but for weak moments and moves worth under 0.05 eV, and any change that r²SCAN found in a larger supercell is added in each. Unless it's noted otherwise, the r²SCAN and rev-vdW-DF2 values are VASP's, shifted by our DFT code's difference from it on single points in r²SCAN. The HSE06 value comes from the same code and supercells as its levels, with no dispersion forces. The rev-vdW-DF2 value comes from single points in VASP on r²SCAN's structures and spins, at each charge within 0.5 eV of the lowest in r²SCAN. HSE06's and rev-vdW-DF2's formation energies haven't been checked against measurements."], "members": [{"member": "H", "r²SCAN": 3.68, "HSE06": 3.35, "rev-vdW-DF2": 3.84}, {"member": "B", "note": "The shift of VASP's values is 0.22 eV downwards.", "r²SCAN": 4.38, "HSE06": 3.6, "rev-vdW-DF2": 5.21}, {"member": "C", "r²SCAN": 7.94, "HSE06": 7.57, "rev-vdW-DF2": 8.27}, {"member": "N", "r²SCAN": 4.92, "rev-vdW-DF2": 4.68}, {"member": "F", "r²SCAN": -1.52, "HSE06": -1.66, "rev-vdW-DF2": -1.2}, {"member": "Si", "note": "The shift of VASP's values is 0.31 eV downwards.", "r²SCAN": 4.26, "HSE06": 3.71, "rev-vdW-DF2": 5.41}, {"member": "P", "note": "The shift of VASP's values is 0.21 eV downwards.", "r²SCAN": 5.49, "HSE06": 5.01, "rev-vdW-DF2": 6.3}, {"member": "S", "r²SCAN": 2.21, "HSE06": 1.92, "rev-vdW-DF2": 2.26}, {"member": "Cl", "r²SCAN": 1.27, "HSE06": 1.12, "rev-vdW-DF2": 1.41}, {"member": "As", "r²SCAN": 6.21, "rev-vdW-DF2": 6.07}, {"member": "Se", "note": "It has no larger supercell.", "r²SCAN": 3.24, "HSE06": 2.92, "rev-vdW-DF2": 3.35}, {"member": "Br", "r²SCAN": 2.77, "HSE06": 2.45, "rev-vdW-DF2": 2.96}], "agreement": {"margin": 0.1, "all methods": {"on_each_member's_sign": {"agree": 12, "disagree": 0}, "on_each_pair's_order": {"agree": 62, "disagree": 4}}, "rev-vdW-DF2 against r²SCAN": {"on_each_member's_sign": {"agree": 12, "disagree": 0}, "on_each_pair's_order": {"agree": 62, "disagree": 4}, "mean_difference": 0.309, "mean_absolute_difference_as_percent_of_the_mean_size": 9.3, "mean_absolute_difference_in_changes_between_members_as_percent_of_their_mean_size": 16.7}, "HSE06 against r²SCAN": {"on_each_member's_sign": {"agree": 10, "disagree": 0}, "on_each_pair's_order": {"agree": 44, "disagree": 1}, "mean_difference": -0.373, "mean_absolute_difference_as_percent_of_the_mean_size": 10.1, "mean_absolute_difference_in_changes_between_members_as_percent_of_their_mean_size": 7.4}}}, {"quantity": "its charge with the Fermi level in mid-gap", "methods_and_checks": ["Each member is one guest atom in a supercell at one k-point, corrected for the cell's size, and usually by a larger cell in r²SCAN, which in narrow gaps has four. With VASP its structures were searched for in PBEsol and relaxed in r²SCAN, with rVV10 where that is named. The hybrids HSE06 and DD-RSH-CAM, in our DFT code, start mainly from those and from each other's, and r²SCAN's levels are set against HSE06's band edges, so the three aren't independent. Spin–orbit coupling is left out. Where an element has several sites, members may be on different ones. A value that isn't settled is left out, and the members' own records have further doubts. On 104 measured levels r²SCAN was 14% of the gap off on average, which passed our mark. It missed on 3d metals on a site and in Ge. On 105 measured levels HSE06 was 13% of the gap off on average, which passed our mark. It missed on 3d metals on a site, on interstitials and in Ge. On 98 measured levels DD-RSH-CAM was 16% of the gap off on average, which passed our mark. It missed on 3d metals on a site, on interstitials, in Ge, on single acceptors, on interstitial hydrogen and on 3d metals. The tests of the method as it's run here weren't blind: the calculation, and our rules for which values count, were refined after results on those cases had been seen, though nothing was fitted to them. In earlier blind tests against measurement, all three passed our mark on hydrogen and missed it on single donors, and r²SCAN passed it on 3d metals and missed it on single acceptors. In the tallies, a charge of 0 or two equal charges count as too close to tell."], "members": [{"member": "H", "r²SCAN": 1.0, "HSE06": 1.0, "DD-RSH-CAM": 1.0}, {"member": "B", "r²SCAN": 5.0, "HSE06": 5.0, "DD-RSH-CAM": 5.0}, {"member": "C", "r²SCAN": 2.0, "HSE06": 2.0, "DD-RSH-CAM": 4.0}, {"member": "N", "r²SCAN": -1.0}, {"member": "F", "r²SCAN": 1.0, "HSE06": 1.0, "DD-RSH-CAM": 1.0}, {"member": "Si", "r²SCAN": 6.0, "HSE06": 6.0, "DD-RSH-CAM": 6.0}, {"member": "P", "r²SCAN": 5.0, "HSE06": 5.0, "DD-RSH-CAM": 7.0}, {"member": "S", "r²SCAN": 0.0, "HSE06": 0.0, "DD-RSH-CAM": 0.0}, {"member": "Cl", "r²SCAN": 1.0, "HSE06": 1.0, "DD-RSH-CAM": 1.0}, {"member": "As", "r²SCAN": -1.0}, {"member": "Se", "note": "It has no larger supercell.", "r²SCAN": 0.0, "HSE06": 0.0, "DD-RSH-CAM": 0.0}, {"member": "Br", "r²SCAN": 1.0, "HSE06": 1.0, "DD-RSH-CAM": 1.0}], "agreement": {"all methods": {"on_each_member's_sign": {"agree": 8, "disagree": 0, "too_close_to_tell": 2}, "on_each_pair's_order": {"agree": 36, "disagree": 1, "too_close_to_tell": 8}}, "HSE06 against r²SCAN": {"on_each_member's_sign": {"agree": 8, "disagree": 0, "too_close_to_tell": 2}, "on_each_pair's_order": {"agree": 37, "disagree": 0, "too_close_to_tell": 8}, "mean_difference": 0.0, "mean_absolute_difference_as_percent_of_the_mean_size": 0.0, "mean_absolute_difference_in_changes_between_members_as_percent_of_their_mean_size": 0.0}, "DD-RSH-CAM against r²SCAN": {"on_each_member's_sign": {"agree": 8, "disagree": 0, "too_close_to_tell": 2}, "on_each_pair's_order": {"agree": 36, "disagree": 1, "too_close_to_tell": 8}, "mean_difference": 0.4, "mean_absolute_difference_as_percent_of_the_mean_size": 18.2, "mean_absolute_difference_in_changes_between_members_as_percent_of_their_mean_size": 28.6}}}, {"quantity": "the distance from the guest to its nearest atom at that charge, in Å", "methods_and_checks": ["It is VASP's, in the first supercell, after a search in PBEsol, and wasn't checked against measurement. Each functional relaxes from the last one's structure, and stops once it's predicted to gain under 8 meV more (16 in r²SCAN, after its first step), so distances may be a few hundredths of an Å off its own minimum, or still the last one's."], "members": [{"member": "H", "r²SCAN": 2.81}, {"member": "B"}, {"member": "C", "r²SCAN": 1.32}, {"member": "N", "r²SCAN": 2.67}, {"member": "F", "r²SCAN": 2.8}, {"member": "Si"}, {"member": "P"}, {"member": "S", "r²SCAN": 2.86}, {"member": "Cl", "r²SCAN": 2.92}, {"member": "As", "r²SCAN": 2.86}, {"member": "Se", "note": "It has no larger supercell.", "r²SCAN": 2.9}, {"member": "Br", "r²SCAN": 2.95}]}]}